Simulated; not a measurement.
{"formula": "K2LiIrH6", "space_group": "P-3m1", "property": "spin–orbit splittings at the band edges", "method": {"name": "r²SCAN with spin–orbit coupling", "program": "dft", "known_error": "In our tests on 11 semiconductors with no atom heavier than tellurium, r²SCAN's split-off energies were typically 5% under the measured ones (in Carrier and Wei, arXiv:cond-mat/0403409), while its gaps are usually too narrow, and its spin splittings have had only one test against measurement (Sakano et al., arXiv:1205.3005)."}, "notes": ["The bands, and so the gap, were made self-consistent with spin–orbit coupling, with no atom moved.", "The crystal has an inversion, which with time reversal keeps every level twofold, so no band's spins are split.", "The remaining notes are on the crystal's structure and ground state.", "The gap in r²SCAN is typically 20 to 30% too narrow, by our tests.", "With spin–orbit coupling a gap in r²SCAN is usually too narrow, so it needn't be nearer the real one than the gap without."], "structure": {"cell": {"a": 5.724, "c": 4.919}, "sites": [["K", "2d", "1/3", "2/3", 0.2854], ["Li", "1a", 0, 0, 0], ["Ir", "1b", 0, 0, 0.5], ["H", "6i", 0.1381, 0.8619, 0.6984]], "relaxed_in": "r²SCAN", "starting_structure": "a calculated one from the Alexandria database"}, "values": {"r²SCAN_gap_without_the_coupling_eV": 3.66, "r²SCAN_gap_with_the_coupling_eV": 3.37, "valence_top_at": "Γ", "conduction_bottom_at": "L", "valence_spin_splitting_meV": 0, "valence_spin_splitting_coefficient_α_eV_Å": 0, "conduction_spin_splitting_meV": 0, "conduction_spin_splitting_coefficient_α_eV_Å": 0}, "ground_state": {"method": "r²SCAN", "program": "dft", "energy_above_hull_meV_per_atom": 0, "magnetic_order": "none"}, "notes_on_the_results": {"notes": ["Without the coupling, the valence edge at M has three levels within 334 meV. With it, the second pair of levels there lies 551 meV lower than the first, and the third 755 meV lower. The closest fit to one threefold level has a split-off energy of 611 meV, with the reverse of the coupling's sign in p orbitals. That doesn't count as a value, since levels so far apart may be unrelated, and fit by chance.", "Without the coupling, the conduction edge isn't a threefold level that lies clear of the other bands, so it gets no split-off energy."]}, "run_times": {"this_property": ["r²SCAN+SOC single point with band energies (10 atoms, 80 k-points, with a search for the band edges over many further k-points): 7 s on 16 vCPUs (Intel Xeon)."]}}